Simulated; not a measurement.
{"formula": "Y4Se5S", "space_group": "C2/m", "property": "spin–orbit splittings at the band edges", "method": {"name": "r²SCAN with spin–orbit coupling", "program": "dft", "known_error": "In our tests on 11 semiconductors with no atom heavier than tellurium, r²SCAN's split-off energies were typically 5% under the measured ones (in Carrier and Wei, arXiv:cond-mat/0403409), while its gaps are usually too narrow, and its spin splittings have had only one test against measurement (Sakano et al., arXiv:1205.3005)."}, "notes": ["The bands, and so the gap, were made self-consistent with spin–orbit coupling, with no atom moved.", "The crystal has an inversion, which with time reversal keeps every level twofold, so no band's spins are split.", "Coordinates of k are in the reciprocal axes of the conventional cell."], "caution": "The crystal's structure or ground state is in some doubt; see the notes after the results.", "values": {"r²SCAN_gap_without_the_coupling_eV": 0.45, "r²SCAN_gap_with_the_coupling_eV": 0.44, "valence_top_at": "zone-boundary point k = (1, 0, −0.5)", "conduction_bottom_at": "zone-boundary point k = (1, 0, 0)", "valence_spin_splitting_meV": 0, "valence_spin_splitting_coefficient_α_eV_Å": 0, "conduction_spin_splitting_meV": 0, "conduction_spin_splitting_coefficient_α_eV_Å": 0}, "structure": {"cell": {"a": 17.724, "b": 4.054, "c": 8.066, "beta": 106.71}, "sites": [["Y", "4i", 0.1785, 0, 0.6216], ["Y", "4i", 0.4958, 0, 0.2426], ["Se", "2a", 0, 0, 0], ["Se", "4i", 0.3355, 0, 0.1547], ["Se", "4i", 0.3389, 0, 0.6412], ["S", "2c", 0, 0, 0.5]], "relaxed_in": "r²SCAN+rVV10", "starting_structure": "a calculated one from the Alexandria database"}, "ground_state": {"method": "r²SCAN+rVV10", "program": "dft", "energy_above_hull_meV_per_atom": 93, "magnetic_order": "none"}, "notes_on_the_results": {"notes": ["Without the coupling, neither edge is a threefold level that lies clear of the other bands, so no split-off energy is given.", "The remaining notes are on the crystal's structure and ground state.", "In r²SCAN+rVV10, a gap as narrow as this crystal's is often half the real one, or less."]}, "run_times": {"this_property": ["r²SCAN single point, 2 runs (10 atoms): 8 s (36 k-points) and 18 s (160 k-points) on 4 vCPUs (AMD EPYC).", "r²SCAN single point with band energies (10 atoms, 96 k-points, bands at 156 k-points): 9 s on 16 vCPUs (AMD EPYC).", "r²SCAN single point with band energies (10 atoms, 96 k-points, bands at 27 k-points): 19 s on 4 vCPUs (AMD EPYC).", "r²SCAN+SOC single point with band energies (10 atoms, 60 k-points, with a search for the band edges over many further k-points): 13 s on 16 vCPUs (AMD EPYC).", "Together these used 8.9 vCPU-minutes."]}}